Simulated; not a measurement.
{"formula": "Al2O3", "crystal": "Al2O3", "space_group": "R-3c", "property": "how much a point defect lowers the lattice thermal conductivity", "of": {"defect": "K on Al's site", "site": "12c (0, 0, 0.1482)", "charge": -2, "unpaired_electrons": 0, "guest's_distance_from_that_site_in_r²SCAN_Å": 0.51, "masses_amu": {"K": 39.1, "Al": 27.0}, "1e20_per_cm3_as_percent_of_the_atoms": 0.085}, "series": ["Defects on Al's site in Al2O3, at a charge of −2, as scatterers of heat", "K on Al's site in Al2O3, at each charge, as a scatterer of heat", "K on Al's site in different crystals, at a charge of −2, as a scatterer of heat"], "method": {"programs": "VASP 6.6.1 for the forces, phono3py 4.13 for three-phonon scattering and the Boltzmann equation, FourPhonon 1.3 for four-phonon scattering, and our own scripts for the sum over the three lowest branches, isotope scattering (by Tamura's formula), relaxations, force constants and T-matrix", "steps": ["The defect's spin and starting structure were taken from a separate search of ours in VASP, among several structures.", "It was relaxed in r²SCAN in supercells of 80 and 160 sites, and from r²SCAN's structure in HSE06 and in PBEsol in 80, each at that method's own lattice constants, in a uniform background charge. Its distances and stretching constants are given for the large supercell in r²SCAN, and for the small one in the other two.", "In each of those, force constants were calculated for the guest and its first neighbours, and for any far-moved or spin-bearing atoms and their neighbours, by moves of ±0.02 Å, with symmetry used for equivalent atoms. In r²SCAN's small supercell that was done for the nearest 20 atoms, out to about the second neighbours, and every method takes the outer ones' part from there. HSE06 and PBEsol take the change from the small supercell to the large one from r²SCAN. Further out, to about 8 Å, the change in the force constants comes from the defect's strain and the pure crystal's third-order constants.", "Each phonon's rate of scattering is the T-matrix's, which holds to all orders for one defect in an endless crystal (after Mingo and others, 2010). It's averaged over the defect's orientations, multiplied by the concentration, and added to the phonon's other rates. A rate that is given for a frequency is a weighted mean over the phonons within about 12% of it, each scaled to it as the fourth power (or within about 20% and as the square, for the pure crystal's). So near a sharp resonance it can be far from the rate at that very frequency. Mass and bonds interfere, so their separate parts don't add up to the whole. A resonance here is a frequency at which one scattering channel's phase shift rises through an odd multiple of π/2, where that channel scatters as strongly as it can. It may be sharp or very broad, and is counted only if the shift goes on by at least 0.1π before it falls back. The shifts are found with the crystal's spectrum smoothed over about 0.2% of its highest frequency, so a resonance that needs a sharper feature of that spectrum, such as a flat band's edge, isn't counted. In 200 tests on coarser grids of frequencies and wavevectors, 96% gave the same result within 3%. In the others the lowest resonance moved by up to 60%, or was found on only one grid.", "The pure crystal was relaxed in each method, at 0 K and with no thermal expansion. HSE06's was relaxed in r²SCAN with the hybrid's change in the forces and stress added, as found in a supercell of 80 atoms.", "Its harmonic force constants come from moving each atom by ±0.02 Å, in r²SCAN in a supercell of 160 atoms. HSE06's and PBEsol's are those, plus the method's own difference from r²SCAN in 80 atoms. Each supercell has one k-point, away from Γ, and a cutoff of 420 eV. The dipoles' long-range part has VASP's Born charges in PBEsol, and the electronic permittivity in r²SCAN from our DFT code. It's multiplied by 1.01 in HSE06 and 0.92 in PBEsol, as fitted to their distant force constants.", "Its third- and fourth-order constants were fitted to the forces in small, randomly shaken supercells, in r²SCAN and in PBEsol. HSE06 has no fit of its own. It takes r²SCAN's, with the third order multiplied by 0.99, the ratio of the two methods' cubic forces in one shaken supercell.", "The conductivity is the lattice's alone, with three-phonon, four-phonon and natural isotope scattering, and is a mean over directions unless one is named. Relaxation times were summed over a mesh of 2,535 wavevectors, except in the three lowest branches, which our own script summed over 6,000 distinct ones that crowd towards Γ. There the three- and four-phonon rates are interpolated, with the three-phonon ones near Γ calculated on meshes two and four times as fine. For longer waves than were calculated, both are taken to fall as the square of the frequency. What the full solution of the Boltzmann equation adds to the relaxation times' result was taken from a mesh of 441 wavevectors, and the tunnelling between branches was added."], "known_error": "This method missed our pass mark against measurements at 300 K. For 11 impurities that give few free carriers, r²SCAN's added thermal resistivity is typically off by a factor of 1.6, either way, where the mark was 1.5. The worst three are off by 2.5 to 3, and the conductivity itself typically by 22%. Of 21 pairs of their samples that differ clearly, 15 are in the right order. A twelfth impurity gave no result. No oxide is in that check. It's much worse for dopants that give free carriers. For five in Si, 3C-SiC and GaN, the measured added resistivity is typically four times r²SCAN's, and can be far more, probably because the carriers' own scattering is left out. So these values aren't those of a crystal with that many free carriers. The change in the force constants is cut off beyond the nearest atoms, in every method alike. Against r²SCAN's own forces for a frozen sound wave, on ten dopants, that put the bonds' part of the scattering off by about 10% in the middle of the acoustic band, and by a typical factor of 1.5 (2.7 at worst) at the lowest frequencies tested, either way. Against published calculations of 12 defects, r²SCAN's added resistivity is within 40% for nine. For three shallow dopants it's about two to four times smaller than theirs, which we haven't explained."}, "results": {"r²SCAN": {"mean_conductivity_at_300_K_without_free_carriers_W_per_m_K": {"pure": 38.8, "1e17 per cm³": 38.8, "1e18 per cm³": 38.6, "1e19 per cm³": 37.1, "1e20 per cm³": 29.0, "1e21 per cm³": 15.2}, "defects_per_cm3_that_lower_it_by": {"a tenth": 2.7e+19, "half": 4.7e+20}, "with_1e20_defects_per_cm3": {"fall_at_300_K_percent": 25, "added_thermal_resistivity_at_300_K_m_K_per_kW": 8.7, "conductivity_at_300_K_with_part_of_the_scattering_W_per_m_K": {"the change of mass alone": 38.1, "the change of the bonds alone": 29.8}, "other_conductivities_W_per_m_K": {"across c, at 300 K": {"pure": 38.9, "with_defects": 29.4}, "along c, at 300 K": {"pure": 38.7, "with_defects": 28.3}, "at 200 K": {"pure": 76.0, "with_defects": 48.6}, "at 400 K": {"pure": 26.5, "with_defects": 21.5}, "at 600 K": {"pure": 16.7, "with_defects": 14.7}, "with boundaries that limit free paths to 20 nm, at 300 K": {"pure": 13.3, "with_defects": 10.4}, "with boundaries that limit free paths to 100 nm, at 300 K": {"pure": 22.5, "with_defects": 16.3}, "with boundaries that limit free paths to 1000 nm, at 300 K": {"pure": 32.2, "with_defects": 23.1}}, "below_which_half_of_the_heat_is_carried_by_relaxation_times_at_300_K": {"frequency_THz": {"pure": 5.1}, "free_path_nm": {"pure": 53}}, "mean_scattering_rates_of_phonons_at_300_K_per_ns": {"2 THz": {"by_the_defects": 1.1, "by_their_mass_alone": 0.015, "by_their_bonds_alone": 1.0, "in_the_pure_crystal": 33}, "3 THz": {"by_the_defects": 6.5, "by_their_mass_alone": 0.086, "by_their_bonds_alone": 5.4, "in_the_pure_crystal": 75}, "4 THz": {"by_the_defects": 47, "by_their_mass_alone": 0.33, "by_their_bonds_alone": 21, "in_the_pure_crystal": 130}, "6 THz": {"by_the_defects": 190, "by_their_mass_alone": 3.5, "by_their_bonds_alone": 160, "in_the_pure_crystal": 260}, "8 THz": {"by_the_defects": 180, "by_their_mass_alone": 19, "by_their_bonds_alone": 190, "in_the_pure_crystal": 360}, "12 THz": {"by_the_defects": 230, "by_their_mass_alone": 15, "by_their_bonds_alone": 230, "in_the_pure_crystal": 350}}}, "lowest_resonance": {"frequency_THz": 4.6}, "the_guest's_neighbours": [{"to": "3 O", "distance_Å": 2.16, "stretching_constant_eV_per_Å2": 11.8}, {"to": "3 O", "stretching_constant_eV_per_Å2": 2.4}], "Al's_neighbours_in_the_pure_crystal": [{"to": "3 O", "distance_Å": 1.85, "stretching_constant_eV_per_Å2": 6.7}, {"to": "3 O", "distance_Å": 1.97, "stretching_constant_eV_per_Å2": 1.5}], "principal_stiffnesses_against_moving_that_atom_alone_eV_per_Å2": {"K": [7.4, 23.3, 23.3], "Al in the pure crystal": [20.3, 23.0, 23.0]}}, "HSE06": {"mean_conductivity_at_300_K_without_free_carriers_W_per_m_K": {"pure": 36.7, "1e17 per cm³": 36.7, "1e18 per cm³": 36.5, "1e19 per cm³": 35.2, "1e20 per cm³": 27.8, "1e21 per cm³": 14.7}, "defects_per_cm3_that_lower_it_by": {"a tenth": 2.8e+19, "half": 5e+20}, "with_1e20_defects_per_cm3": {"fall_at_300_K_percent": 24, "added_thermal_resistivity_at_300_K_m_K_per_kW": 8.7, "conductivity_at_300_K_with_part_of_the_scattering_W_per_m_K": {"the change of mass alone": 36.0, "the change of the bonds alone": 28.5}, "other_conductivities_W_per_m_K": {"across c, at 300 K": {"pure": 36.7, "with_defects": 28.1}, "along c, at 300 K": {"pure": 36.6, "with_defects": 27.1}, "at 200 K": {"pure": 71.3, "with_defects": 46.3}, "at 400 K": {"pure": 25.2, "with_defects": 20.6}, "at 600 K": {"pure": 15.9, "with_defects": 14.0}, "with boundaries that limit free paths to 20 nm, at 300 K": {"pure": 12.9, "with_defects": 10.2}, "with boundaries that limit free paths to 100 nm, at 300 K": {"pure": 21.5, "with_defects": 15.8}, "with boundaries that limit free paths to 1000 nm, at 300 K": {"pure": 30.5, "with_defects": 22.2}}, "below_which_half_of_the_heat_is_carried_by_relaxation_times_at_300_K": {"frequency_THz": {"pure": 5.1}, "free_path_nm": {"pure": 51}}, "mean_scattering_rates_of_phonons_at_300_K_per_ns": {"2 THz": {"by_the_defects": 1.2, "by_their_mass_alone": 0.016, "by_their_bonds_alone": 1.1, "in_the_pure_crystal": 35}, "3 THz": {"by_the_defects": 6.9, "by_their_mass_alone": 0.089, "by_their_bonds_alone": 5.7, "in_the_pure_crystal": 80}, "4 THz": {"by_the_defects": 53, "by_their_mass_alone": 0.34, "by_their_bonds_alone": 23, "in_the_pure_crystal": 140}, "6 THz": {"by_the_defects": 190, "by_their_mass_alone": 3.8, "by_their_bonds_alone": 170, "in_the_pure_crystal": 280}, "8 THz": {"by_the_defects": 180, "by_their_mass_alone": 19, "by_their_bonds_alone": 180, "in_the_pure_crystal": 380}, "12 THz": {"by_the_defects": 240, "by_their_mass_alone": 15, "by_their_bonds_alone": 230, "in_the_pure_crystal": 380}}}, "lowest_resonance": {"frequency_THz": 4.6}, "the_guest's_neighbours": [{"to": "3 O", "distance_Å": 2.14, "stretching_constant_eV_per_Å2": 12.6}, {"to": "3 O"}], "Al's_neighbours_in_the_pure_crystal": [{"to": "3 O", "distance_Å": 1.85, "stretching_constant_eV_per_Å2": 6.4}, {"to": "3 O", "distance_Å": 1.97, "stretching_constant_eV_per_Å2": 1.4}], "principal_stiffnesses_against_moving_that_atom_alone_eV_per_Å2": {"K": [7.4, 22.9, 22.9], "Al in the pure crystal": [19.9, 22.7, 22.7]}}, "PBEsol": {"mean_conductivity_at_300_K_without_free_carriers_W_per_m_K": {"pure": 35.9, "1e17 per cm³": 35.9, "1e18 per cm³": 35.7, "1e19 per cm³": 34.4, "1e20 per cm³": 27.2, "1e21 per cm³": 14.3}, "defects_per_cm3_that_lower_it_by": {"a tenth": 2.8e+19, "half": 5e+20}, "with_1e20_defects_per_cm3": {"fall_at_300_K_percent": 24, "added_thermal_resistivity_at_300_K_m_K_per_kW": 9.0, "conductivity_at_300_K_with_part_of_the_scattering_W_per_m_K": {"the change of mass alone": 35.3, "the change of the bonds alone": 27.9}, "other_conductivities_W_per_m_K": {"across c, at 300 K": {"pure": 36.1, "with_defects": 27.6}, "along c, at 300 K": {"pure": 35.5, "with_defects": 26.2}, "at 200 K": {"pure": 69.5, "with_defects": 45.1}, "at 400 K": {"pure": 24.7, "with_defects": 20.1}, "at 600 K": {"pure": 15.6, "with_defects": 13.7}, "with boundaries that limit free paths to 20 nm, at 300 K": {"pure": 12.7, "with_defects": 10.1}, "with boundaries that limit free paths to 100 nm, at 300 K": {"pure": 21.2, "with_defects": 15.5}, "with boundaries that limit free paths to 1000 nm, at 300 K": {"pure": 29.9, "with_defects": 21.8}}, "below_which_half_of_the_heat_is_carried_by_relaxation_times_at_300_K": {"frequency_THz": {"pure": 5.0}, "free_path_nm": {"pure": 49}}, "mean_scattering_rates_of_phonons_at_300_K_per_ns": {"2 THz": {"by_the_defects": 1.2, "by_their_mass_alone": 0.017, "by_their_bonds_alone": 1.1, "in_the_pure_crystal": 36}, "3 THz": {"by_the_defects": 7.5, "by_their_mass_alone": 0.099, "by_their_bonds_alone": 5.9, "in_the_pure_crystal": 81}, "4 THz": {"by_the_defects": 80, "by_their_mass_alone": 0.39, "by_their_bonds_alone": 26, "in_the_pure_crystal": 140}, "6 THz": {"by_the_defects": 190, "by_their_mass_alone": 4.6, "by_their_bonds_alone": 170, "in_the_pure_crystal": 280}, "8 THz": {"by_the_defects": 170, "by_their_mass_alone": 20, "by_their_bonds_alone": 170, "in_the_pure_crystal": 360}, "12 THz": {"by_the_defects": 230, "by_their_mass_alone": 15, "by_their_bonds_alone": 230, "in_the_pure_crystal": 380}}}, "lowest_resonance": {"frequency_THz": 4.4}, "the_guest's_neighbours": [{"to": "3 O", "distance_Å": 2.14, "stretching_constant_eV_per_Å2": 11.8}, {"to": "3 O"}], "Al's_neighbours_in_the_pure_crystal": [{"to": "3 O", "distance_Å": 1.86, "stretching_constant_eV_per_Å2": 6.4}, {"to": "3 O", "distance_Å": 1.97, "stretching_constant_eV_per_Å2": 1.6}], "principal_stiffnesses_against_moving_that_atom_alone_eV_per_Å2": {"K": [6.8, 21.6, 21.6], "Al in the pure crystal": [19.0, 21.7, 21.7]}}}, "structure": {"host": {"cell_in_Å": {"r²SCAN": {"a": 4.754, "c": 12.98}, "HSE06": {"a": 4.751, "c": 12.973}, "PBEsol": {"a": 4.773, "c": 13.008}}, "sites_in_r²SCAN": [["Al", "12c", 0.0, 0.0, 0.1482], ["O", "18e", 0.3063, 0.0, 0.25]], "starting_structure": "a measured one from the Crystallography Open Database"}, "the_guest's_place_in_r²SCAN_as_fractions_of_the_cell": [0.0, 0.0, 0.109], "nearby_atoms_in_r²SCAN_in_Å_from_the_guest_with_x_along_a_and_y_in_the_plane_of_a_and_b": [["K", 0.0, 0.0, 0.0], ["O", 1.17, 1.78, -0.36], ["O", -2.12, 0.13, -0.36], ["O", 0.95, -1.9, -0.36], ["O", 1.56, 0.04, 1.95], ["O", -0.82, 1.33, 1.95], ["O", -0.74, -1.37, 1.95], ["Al", -2.36, 1.35, 1.01], ["Al", 0.02, -2.72, 1.01], ["Al", 2.35, 1.37, 1.01], ["O", -0.91, -1.36, -2.44], ["O", -0.73, 1.47, -2.44], ["O", 1.64, -0.11, -2.44], ["Al", 0.0, 0.0, 3.0], ["Al", -2.44, -1.4, -1.17], ["Al", 0.01, 2.81, -1.17], ["Al", 2.43, -1.41, -1.17], ["O", -1.65, 2.63, -0.33], ["O", 3.1, 0.11, -0.33], ["O", -1.45, -2.74, -0.33]]}, "notes": {"on all the methods": ["These values are for this defect alone, spread at random, with no clusters or precipitates. The higher concentrations may be far more than the crystal can dissolve.", "A charged defect comes with free carriers or with other defects that balance its charge, and their own scattering is left out, as is any heat that carriers conduct. For a shallow dopant, the free carriers can scatter more than the dopant does.", "The charge's pull on the ions is included only within the supercell. In 16 tests in r²SCAN, carrying it on to 11 Å by Coulomb's law typically raised the added resistivity by about 10% (from −4 to +21%), so it's probably a little low here, unless other charges screen that pull. The rates at the lowest frequencies typically rose by half, and at most nearly threefold, while some others fell. In 56 more tests it moved the lowest resonance by over 10% in about a tenth, and at most by a factor of two.", "In r²SCAN the guest has moved 0.5 Å off the site of the Al that it replaces, so it isn't a plain substitution.", "Spin–orbit coupling is left out.", "In r²SCAN, the added resistivity at 1e20 per cm³ changes by 0.31% without the finest mesh of wavevectors, by relaxation times, and by 1.3% if the second neighbours' own force constants come from the strain alone.", "One of the pure crystal's shear moduli can be found from its long waves in two ways, which elasticity requires to agree. As speeds of sound, they differ by 7% in r²SCAN, probably from errors in the supercell's most distant force constants. ", "The pure crystal's own force constants and scattering rates were calculated once beforehand, in 304 core-hours, which the runs below leave out.", "VASP prints its BRMIX warning once in a charged cell's first, rough run, since that starts from neutral atoms' density. That one is harmless."]}, "run_times": ["r²SCAN relaxation in VASP, 2 runs (80 to 160 atoms): 660 to 830 s each on 16 vCPUs (AMD EPYC, Intel Xeon).", "r²SCAN force constants in VASP, 4 runs (80 to 160 atoms): 1,676 to 2,283 s each on 16 vCPUs (AMD EPYC, Intel Xeon).", "the change in the force constants, and the supercell's stability, 4 runs: 1 to 2 s each on 4 vCPUs (AMD EPYC, Intel Xeon).", "the T-matrix, and the Boltzmann equation in phono3py, 3 runs: 177 to 349 s each on 16 vCPUs (Intel Xeon).", "the scattering's phase shifts, for any resonances, 3 runs: 73 to 89 s each on 16 vCPUs (AMD EPYC).", "HSE06 relaxation in VASP (80 atoms): 818 s on 16 vCPUs (AMD EPYC).", "HSE06 force constants in VASP, 2 runs (80 atoms): 3,209 to 4,748 s each on 16 vCPUs (AMD EPYC).", "PBEsol relaxation in VASP (80 atoms): 117 s on 16 vCPUs (AMD EPYC).", "PBEsol force constants in VASP (80 atoms): 779 s on 16 vCPUs (AMD EPYC)."]}